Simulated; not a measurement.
{"formula": "Ca12AuZn6", "space_group": "Im-3", "property": "relaxed structure and formation energy", "method": {"name": "r²SCAN", "program": "dft", "known_error": "On alloys and other crystals with few anions or none in our tests, it missed measured formation enthalpies by 0.05 eV per atom and volumes by 1.5% on average. Its competing phases and elements may have used any of our builds. Put on one zero, their energies agreed within 0.13 meV per atom in nine of ten, but about one magnetic run in fifty ended in another state."}, "notes": ["A learned potential took the relaxation's first steps, and DFT finished it. No distortion of lower symmetry was looked for, except any that an order of spins or orbitals brings, so the crystal may be unstable against one.", "The values with spin–orbit coupling rest on a further run, with no atom moved and the spins started along c. All the others leave it out.", "The hull is built from a list of measured and predicted phases of these elements, in the same method. Most of those were relaxed by a learned potential and then loosely by DFT, which in a few left the potential's cell as it was.", "In our tests the cohesive energies of 22 transition metals missed by 0.4 eV per atom on average, and a compound carries its elements' errors in proportion.", "The states at the Fermi level are averaged over about 0.1 eV.", "The formation energy is relative to fcc Ca, fcc Au and hcp Zn.", "Our list of phases has no other structure of this formula, so none was compared."], "caution": "Some of these results are doubtful; see the notes after them.", "values": {"formation_energy_eV_per_atom": -0.194, "energy_above_hull_meV_per_atom": 72, "cohesive_energy_eV_per_atom": 2.15, "band_gap_eV": 0.0, "states_at_fermi_level_per_eV_per_atom": 0.73, "unenhanced_sommerfeld_coefficient_mJ_per_K2_per_mol_of_atoms": 1.71, "density_g_per_cm3": 3.17, "volume_Å3_per_atom": 29.55, "magnetic_order": "ferromagnetic", "kind_of_order_is_decided_in_this_method": false, "net_moment_μB_per_formula_unit": 0.62, "formation_energy_with_spin_orbit_eV_per_atom": -0.195, "band_gap_with_spin_orbit_eV": 0.0, "dimensions_of_bonding": 3, "is_polar": false, "nearest_neighbours_Å": {"Zn–Zn": 2.52, "Ca–Zn": 2.98, "Ca–Au": 3.57}, "neighbours": {"Ca": "4 Zn (1 at 2.98, 2 at 3.15 and 1 at 3.73 Å), 1 Au at 3.57 Å and 5 Ca (4 at 3.74 and 1 at 3.80 Å)", "Au": "12 Ca at 3.57 Å [icosahedron]", "Zn": "1 Zn at 2.52 Å and 8 Ca (2 at 2.98, 4 at 3.15 and 2 at 3.73 Å)"}, "lowest_mixture_of_other_formulas": [{"formula": "Ca5Zn3", "space_group": "I4/mcm", "share_of_atoms": 0.737, "formation_energy_eV_per_atom": -0.191, "structure_is_from": "the Materials Project"}, {"formula": "Ca5Au2", "space_group": "C2/c", "share_of_atoms": 0.184, "formation_energy_eV_per_atom": -0.573, "structure_is_from": "the Materials Project"}, {"formula": "CaZn", "space_group": "Pnma", "share_of_atoms": 0.079, "formation_energy_eV_per_atom": -0.252, "structure_is_by_analogy": true}], "energy_above_that_mixture_meV_per_atom": 72}, "structure": {"cell": {"a": 10.394}, "sites": [["Ca", "24g", 0, 0.183, 0.2904], ["Au", "2a", 0, 0, 0], ["Zn", "12e", 0.1212, 0, 0.5]], "relaxed_in": "r²SCAN", "before_relaxation": {"source": "a calculated one from the Alexandria database", "space_group": "Im-3", "cell": {"a": 10.434}, "sites": [["Ca", "24g", 0, 0.1838, 0.2885], ["Au", "2a", 0, 0, 0], ["Zn", "12e", 0.1234, 0, 0.5]]}}, "notes_on_the_results": {"notes": ["The magnetic order is undecided, since no order with opposed spins was tried. DFT often gives a metal weak moments that the real one lacks, so this one's may not be real.", "Its states at the Fermi level have no value with spin–orbit coupling, since the ground state and the further runs with it and without it don't all have the same net moment, which may or may not be the coupling's doing."]}, "run_times": {"relaxation_and_ground_state": ["The learned potential PET-MAD, first guess at the structure, which DFT may not use (19 atoms): 12 s on 4 vCPUs (AMD EPYC).", "r²SCAN single point, 5 runs (19 atoms): from 15 s (4×4×4 k-mesh, light settings) to 69 s (4×4×4 k-mesh, spin-polarised, light settings) on 4 vCPUs (Intel Xeon), summing to 3.6 min.", "r²SCAN single point (19 atoms, 6×6×6 k-mesh, spin-polarised): 83 s on 16 vCPUs (Intel Xeon).", "r²SCAN relaxation, 4 runs (19 atoms): from 7 s (6×6×6 k-mesh, 2 steps) to 90 s (5×5×5 k-mesh, spin-polarised, 4 steps) on 16 vCPUs, summing to 2.1 min.", "r²SCAN single point with band energies (19 atoms, 6×6×6 k-mesh, bands at 35 k-points, spin-polarised): 1.9 min on 16 vCPUs (Intel Xeon).", "r²SCAN single point with density of states (19 atoms, 32 k-points, 256-point k-mesh for the density of states, spin-polarised): 29 s on 16 vCPUs (Intel Xeon).", "r²SCAN+SOC single point with density of states (19 atoms, 32 k-points, 256-point k-mesh for the density of states): 5.4 min on 16 vCPUs (Intel Xeon).", "Together these used 3.3 vCPU-hours."]}}